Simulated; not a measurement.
{"formula": "V2O3F", "space_group": "Imma", "property": "effective masses", "method": {"name": "r²SCAN+U without spin–orbit coupling or phonons, as the bare bands' conductivity masses, averaged over each edge's carriers at 300 K", "program": "The DFT code and BoltzTraP2 26.3.1", "known_error": "We have no test on magnets, whose masses depend strongly on the functional and the U."}, "notes": ["A carrier's mass is the harmonic mean over directions.", "The distance to the next band is the least at one k-point, among the states within 0.1 eV of the edge.", "A density-of-states mass is that of one band with both spins which would hold as many carriers.", "The moments are held in their order, which a real crystal may have lost at 300 K. Another order, even of nearly the same energy, can halve or double a heavy mass.", "These masses can depend strongly on the U, and with the same U two codes differed by a quarter in one of our tests. Real carriers in such a crystal may hop as small polarons, which are left out.", "Coordinates of k are in the reciprocal axes of the conventional cell.", "The remaining notes are on the crystal's structure and ground state.", "In our tests on oxides, the gap in r²SCAN with a U missed measured ones by 0.5 eV on average, and was about as often too wide as too narrow.", "r²SCAN+U can choose the wrong magnetic order, or give one to a crystal that really has none."], "caution": "Some of these results are doubtful; see the notes after them.", "structure": {"cell": {"a": 5.929, "b": 6.29, "c": 6.759}, "sites": [["V", "4c", 0.25, 0.25, 0.25], ["V", "4e", 0, 0.25, 0.7044], ["O", "4e", 0, 0.25, 0.4443], ["O", "8g", 0.25, 0.5566, 0.25], ["F", "4e", 0, 0.25, 0.0477]], "relaxed_in": "r²SCAN+U (U = 1 eV on V)", "starting_structure": "a calculated one from the Materials Project"}, "values": {"electron_mass_mₑ": 1.3, "electron_masses_by_direction_mₑ": {"along c": 0.91, "along a": 1.3, "along b": 2.9}, "electron_density_of_states_mass_mₑ": 0.89, "effective_density_of_conduction_states_at_300_K_per_cm3": 2.1e+19, "conduction_bottom_at": "Γ", "distance_to_the_next_conduction_band_of_its_spin_eV": 0.3, "distance_to_the_conduction_bottom_of_the_other_spin_eV": 1.23, "hole_mass_mₑ": 2.7, "hole_masses_by_direction_mₑ": {"along b": 2.5, "along a": 2.8, "along c": 2.9}, "hole_density_of_states_mass_mₑ": 2.7, "effective_density_of_valence_states_at_300_K_per_cm3": 1.1e+20, "valence_top_at": "zone-boundary point k = (0.5, 0, 0.5)", "distance_to_the_next_valence_band_of_its_spin_eV": 0.23, "distance_to_the_valence_top_of_the_other_spin_eV": 1.92}, "ground_state": {"method": "r²SCAN+U", "program": "dft", "energy_above_hull_meV_per_atom": 0, "magnetic_order": "ferromagnetic"}, "notes_on_the_results": {"notes": ["The gap of these bands, 0.41 eV, is well under HSE06's, 1.86, but HSE06 can overstate the gaps of such compounds, so either may be the nearer.", "The real crystal may be a metal, without these band edges.", "The remaining notes are on the crystal's structure and ground state.", "The gap depends on the magnetic order: on the k-points of the final runs in r²SCAN+U, an order with opposed spins at +1.6 meV per V has a gap about 0.8 eV wider than the given order's."]}, "run_times": {"this_property": ["r²SCAN+U single point with band energies, 5 runs (12 atoms, 288 k-points, spin-polarised): from 12 s (bands at 69 k-points) to 23 s (bands at 290 k-points) on 16 vCPUs (AMD EPYC), summing to 88 s.", "BoltzTraP2, band interpolation and Boltzmann transport (12 atoms, 5 bands, 400 irreducible k-points): 8 s on 4 vCPUs (Intel Xeon).", "Together these used 24 vCPU-minutes."]}}